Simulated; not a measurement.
{"formula": "Na2Ca3Al2F14", "space_group": "I2_13", "property": "effective masses", "method": {"name": "r²SCAN without spin–orbit coupling or phonons, as the bare bands' conductivity masses, averaged over each edge's carriers at 300 K", "program": "The DFT code and BoltzTraP2 26.3.1", "known_error": "We have no test on bands as narrow as its holes', whose masses depend strongly on the functional, and whose real carriers often hop as small polarons, while in our tests the electrons' masses of 12 semiconductors were 8% off HSE06's."}, "notes": ["The distance to the next band is the least at one k-point, among the states within 0.1 eV of the edge.", "A density-of-states mass gives the effective density of states at 300 K, and can lie under the conductivity mass where a band isn't parabolic.", "Values are capped at 50 mₑ. A heavier mass is only rough, and the interpolation's noise can make it far too light.", "The remaining notes are on the crystal's structure and ground state.", "The gap of a halide in r²SCAN is typically 25 to 35% too narrow, by our tests."], "structure": {"cell": {"a": 10.201}, "sites": [["Na", "8a", 0.0844, 0.0844, 0.0844], ["Ca", "12b", 0.4663, 0, 0.25], ["Al", "8a", 0.2472, 0.2472, 0.2472], ["F", "8a", 0.4605, 0.4605, 0.4605], ["F", "24c", 0.1194, 0.136, 0.3058], ["F", "24c", 0.1364, 0.3631, 0.8142]], "relaxed_in": "r²SCAN", "starting_structure": "a measured one from the Crystallography Open Database"}, "values": {"electron_mass_mₑ": 0.6, "electron_density_of_states_mass_mₑ": 0.59, "effective_density_of_conduction_states_at_300_K_per_cm3": 1.1e+19, "conduction_bottom_at": "Γ", "distance_to_the_next_conduction_band_eV": 1.74, "hole_mass_mₑ": "over 50", "hole_density_of_states_mass_mₑ": 28, "effective_density_of_valence_states_at_300_K_per_cm3": 3.8e+21, "valence_top_at": "H", "distance_to_the_next_valence_band_eV": 0.0}, "ground_state": {"method": "r²SCAN", "program": "dft", "energy_above_hull_meV_per_atom": 0, "magnetic_order": "none"}, "notes_on_the_results": {"notes": ["Holes, whose edge lies at H: 85 mₑ in all directions. Their density-of-states mass, with all bands and valleys, is 28.3 mₑ. Two bands meet at the edge, to within 5 meV."]}, "run_times": {"this_property": ["r²SCAN single point with band energies, 5 runs (42 atoms, 3×3×3 k-mesh): from 12 s (bands at 11 k-points) to 4.0 min (bands at 320 k-points) on 16 vCPUs (AMD EPYC), summing to 8.7 min.", "BoltzTraP2, band interpolation and Boltzmann transport (42 atoms, 23 bands, 58 irreducible k-points): 7 s on 4 vCPUs (AMD EPYC).", "Together these used 2.3 vCPU-hours."]}}